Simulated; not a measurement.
{"formula": "Ba6HfO8", "space_group": "Fm-3m", "property": "lattice thermal conductivity", "of": {"temperature_K": 600}, "method": {"name": "the phonons' Boltzmann equation with three-phonon, four-phonon and isotope scattering, and wave-like tunnelling between branches, on forces from r²SCAN", "program": "The DFT code, phono3py 4.13 and FourPhonon 1.3, with our own scripts for the force constants", "known_error": "In our tests near 300 K, some in PBEsol, crystals that were too anharmonic for this method or had imaginary modes came out at 0.3 to 4 times the measured value."}, "notes": ["The crystal is taken as perfectly ordered, and any mixing of its elements on one kind of site, as in a solid solution, would usually lower the conductivity, and greatly if their masses differ widely.", "Wavevectors q are in the reciprocal axes of the conventional cell.", "The values leave out spin–orbit coupling.", "The remaining notes are on the crystal's structure and ground state.", "The gap in r²SCAN is typically 20 to 30% too narrow, by our tests."], "caution": "Some of these results are doubtful; see the notes after them.", "values": {"conductivity_W_per_m_K": null}, "structure": {"cell": {"a": 10.761}, "sites": [["Ba", "24d", 0, 0.25, 0.25], ["Hf", "4a", 0, 0, 0], ["O", "8c", 0.25, 0.25, 0.25], ["O", "24e", 0.1992, 0, 0]], "relaxed_in": "r²SCAN", "starting_structure": "a calculated one from the Alexandria database"}, "ground_state": {"method": "r²SCAN", "program": "dft", "energy_above_hull_meV_per_atom": 67, "magnetic_order": "none"}, "notes_on_the_results": {"notes": ["The conductivity isn't settled, since at 600 K the calculated widths of its phonons are on average 12.9% of their frequencies, and we trust this perturbation theory only up to 8%. The fitted force constants give no imaginary phonon.", "The solution itself came to 1.11 W/(m K), as a mean over directions. That and the figures below may be far off, and count as no values. In our tests, crystals that were too anharmonic mostly came out at 0.4 to 0.9 times their measured conductivities, but CuI at 4 times. The force constants were fitted to the forces in 42 randomly displaced supercells, with Born charges found by perturbation theory with r²SCAN.", "The heat capacity is 1.94 MJ/(m³ K). In displacements as large as classical thermal motion's, the cubic forces are 26% of the harmonic ones. The strongest bonds set that figure, which says little of a loosely held atom. Over all the modes, most of which carry little heat, the phonons' widths are on average 12.9% of their frequencies. Four-phonon collisions make 20% of the scattering of those that carry the heat.", "Half of the heat is carried by phonons below 52 cm⁻¹, and nine tenths below 301, in a spectrum that reaches 554 and whose widest gap runs from 459 to 552. Half is carried by free paths of over 2.7 nm, in modes that hold 1.8% of the heat capacity. Half is carried by phonons that are faster than 2.4 km/s, and half by those that live longer than 1.5 ps. These medians follow whichever modes still carry the heat, so more scattering can raise them.", "By frequency, in steps of 50 cm⁻¹ from zero, the shares of the heat are 46, 24, 7, 3, 6, 3, 4 and 3%, with 3% above 400. By branch, counted from the lowest at each wavevector, the first 6 carry 10, 19, 8, 7, 4 and 15%, and the other 39 together 36%.", "These are the 8 modes with the largest shares of the heat on this mesh of 729 wavevectors, each with its number of equivalent wavevectors, its frequency, speed and lifetime, and their joint share: branch 1 at q = (2/9, 0, 0), ×6, 17 cm⁻¹, 2.4 km/s, 27 ps, 4.5%; branch 2 at q = (2/9, 0, 0), ×6, 17 cm⁻¹, 2.4 km/s, 27 ps, 4.5%; branch 2 at q = (2/9, 2/9, 0), ×12, 25 cm⁻¹, 2.4 km/s, 15 ps, 4.1%; branch 2 at q = (1/9, 1/9, 1/9), ×8, 15 cm⁻¹, 2.4 km/s, 16 ps, 4.0%; branch 1 at q = (1/9, 1/9, 1/9), ×8, 15 cm⁻¹, 2.4 km/s, 16 ps, 4.0%; branch 6 at q = (1/3, 1/9, 1/9), ×24, 52 cm⁻¹, 4.2 km/s, 2.5 ps, 3.8%; branch 4 at q = (1/9, 1/9, 1/9), ×8, 28 cm⁻¹, 4.6 km/s, 3.6 ps, 3.1%; branch 6 at q = (2/9, 0, 0), ×6, 32 cm⁻¹, 4.6 km/s, 5.1 ps, 3.1%. The modes nearest Γ also stand for the longer waves that the mesh misses, so their shares, and those of the lowest frequencies, depend on the mesh. The four-phonon rates are sampled at random, so the lifetime and share of a mode that is scattered mostly that way can be far off.", "It would be 19% higher without four-phonon scattering, the same with one isotope of each element, and the same by relaxation times. Tunnelling between modes gives 41% of it, or 0.46 W/(m K), which is left out of the shares of the heat above. Our own correction for the longest sound waves, which phono3py's mesh samples poorly, gives 7% of the conductivity. In grains of 100 nm, whose walls scatter every phonon, it is 1.03 W/(m K), or 93% as much. Of the heat in those grains, tunnelling aside, half is carried below 55 cm⁻¹ and nine tenths below 318, and the lowest three branches carry 32%. Tunnelling isn't calculated again for the mean values without four-phonon scattering, with one isotope of each element and in grains, but is held at 0.46 W/(m K).", "By the fitted force constants, the lowest optical mode at Γ is 26 cm⁻¹, with 99% of its kinetic energy on Ba; and the lowest mode of the waves that double the cell, at X, is 33 cm⁻¹, moving the atoms mostly across the wavevector, with 100% of its kinetic energy on Ba. Under 40 cm⁻¹ the fit can be off by tens of cm⁻¹, and can hide a weak instability.", "At 600 K its phonons are strongly damped. Heat then also shifts their frequencies, which is left out, and can change the value by a third or more.", "A separate calculation of its harmonic spectrum, by frozen waves, found no imaginary mode at its own wavevectors."]}, "run_times": {"this_property": ["Drawing of randomly displaced supercells: 2 s on 4 vCPUs (AMD EPYC).", "r²SCAN single point, 32 runs: from 17 s (45 atoms, 4 k-points) to 39 s (75 atoms, 2 k-points) on 4 vCPUs (AMD EPYC), summing to 15 min.", "r²SCAN single point, 14 runs: from 10 s (60 atoms, 4 k-points) to 23 s (75 atoms, 2×2×2 k-mesh) on 16 vCPUs (AMD EPYC), summing to 3.5 min.", "r²SCAN DFPT permittivity and Born charges with their ground state (15 atoms, 4×4×4 k-mesh, further k-points of its own for the field's response): 12 s on 16 vCPUs (AMD EPYC).", "phono3py and FourPhonon, phonon Boltzmann transport with three-phonon scattering and randomly sampled four-phonon processes, after a fit of force constants to given forces (15 atoms, 729 three-phonon q-points): 2.3 min on 16 vCPUs (AMD EPYC).", "Together these used 2.6 vCPU-hours."]}}